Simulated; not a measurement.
{"formula": "Hg4CdTe5", "space_group": "P3m1", "property": "electronic permittivity and Born charges", "method": {"name": "HSE06 perturbation theory, with the ions held, on the structure from r²SCAN+rVV10", "program": "dft", "known_error": "In our tests of HSE06 on 19 crystals without moments, the electronic permittivity was typically 2% from the measured one, and at worst 35% too low."}, "notes": ["HSE06, or a U, can also open a gap in a crystal that is really a metal, and an insulator's response then doesn't apply to it.", "The structure's stability wasn't tested in HSE06."], "caution": "Some of these results are doubtful; see the notes after them.", "values": {"electronic_permittivity": null, "refractive_index": null, "principal_refractive_indices": null, "birefringence": null, "reflectance_below_the_gap": null, "electronic_polarisability_Å3_per_formula_unit": null, "electronic_permittivity_tensor": null, "born_charges_e": null}, "structure": {"cell": {"a": 4.606, "c": 37.833}, "sites": [["Hg", "1a", 0, 0, 0], ["Hg", "1a", 0, 0, 0.1999], ["Hg", "1a", 0, 0, 0.3996], ["Hg", "1a", 0, 0, 0.5996], ["Hg", "1a", 0, 0, 0.7998], ["Hg", "1b", "1/3", "2/3", 0.4995], ["Hg", "1b", "1/3", "2/3", 0.6997], ["Hg", "1b", "1/3", "2/3", 0.8999], ["Cd", "1b", "1/3", "2/3", 0.0997], ["Cd", "1b", "1/3", "2/3", 0.2994], ["Te", "1a", 0, 0, 0.0749], ["Te", "1a", 0, 0, 0.2747], ["Te", "1a", 0, 0, 0.4744], ["Te", "1a", 0, 0, 0.6745], ["Te", "1a", 0, 0, 0.8746], ["Te", "1b", "1/3", "2/3", 0.1745], ["Te", "1b", "1/3", "2/3", 0.3743], ["Te", "1b", "1/3", "2/3", 0.5744], ["Te", "1b", "1/3", "2/3", 0.7745], ["Te", "1b", "1/3", "2/3", 0.9747]], "relaxed_in": "r²SCAN+rVV10", "starting_structure": "a calculated one from the Alexandria database"}, "ground_state": {"method": "r²SCAN+rVV10", "program": "dft", "energy_above_hull_meV_per_atom": 8, "magnetic_order": "none"}, "notes_on_the_results": {"notes": ["The numbers that follow are only as calculated, and are too unsure to count as results. The response to a field didn't converge with the k-points of our usual mesh, and no finer one was run. In HSE06 the least direct gap is under our limit of 0.3 eV, below which the response to a field may not be converged.", "Electronic permittivity ε∞, with the ions held: 11.15 in the plane of a and b and 12.25 along c, with a mean of 11.52. Well below the gap and above the vibrations, the mean gives a refractive index of 3.393, and the birefringence is 0.162, with the higher index for a field along c.", "Born charges in e, as means over directions, with their range over an element's sites: Hg +2.99 to +3.16, Cd +2.42 to +2.44, Te −3.08 to −2.62.", "The crystal has no gap in r²SCAN+rVV10, and a separate run found one of 0.18 eV in HSE06. Band gap in HSE06, with spin–orbit coupling: none, or under 0.05 eV, against 0.18 eV without it.", "Where the gap without exact exchange is narrow or closed, as it is here, HSE06's electronic permittivity can be far off.", "The remaining notes are on the crystal's structure and ground state.", "The ground state's bands, in r²SCAN+rVV10, touch or overlap only slightly, and that functional can close a real gap."]}, "run_times": {"this_property": ["HSE06 single point (20 atoms, 25 k-points): 81 s on 16 vCPUs (AMD EPYC).", "HSE06 DFPT permittivity and Born charges with their ground state (20 atoms, 25 k-points): 44 min on 32 vCPUs (Intel Xeon).", "Together these used 24 vCPU-hours."]}}